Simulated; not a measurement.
{"formula": "IrTeSe2", "space_group": "P1", "property": "optical response and colour of a metal", "method": {"name": "r²SCAN", "program": "dft", "known_error": "In our tests on 21 metals, its reflectance near 633 nm missed the measured one by 4 percentage points in the median, but by 19 to 28 in copper, TiN and AuAl₂, and in an earlier test by 38 in VN."}, "notes": ["The spectrum is that of independent particles, without local fields or spin–orbit coupling. The free electrons' damping isn't calculated, but taken as 0.1 eV. The transitions between bands are smeared by 0.1 eV, and their lifetimes, which would smooth peaks and dips, are left out.", "A reflectance is a flat surface's at normal incidence, and the colour is that of its mirror reflection in daylight. They and ε are means over polarisations. The film is free-standing and has that mean ε, and the sunlight is AM1.5G. The sphere is far smaller than the wavelength, and a value for a range is a mean over photon energy."], "caution": "The crystal's structure or ground state is in some doubt; see the notes after the results.", "values": {"unscreened_plasma_energy_of_free_electrons_eV": null, "polarisation_of_plasmon_and_onset": "none, as they are those of the mean ε", "lowest_plasmon_eV": null, "interband_onset_eV": 0.84, "reflectance_percent": {"450 nm": 44, "550 nm": 45, "633 nm": 44, "650 nm": 44}, "permittivity_at_633_nm": {"ε1": 16, "ε2": 14}, "interband_ε2": {"0.5 eV": 0.0, "0.75 eV": 0.16, "1 eV": 4.0, "1.25 eV": 8.0, "1.5 eV": 11, "2 eV": 14, "3 eV": 14, "5 eV": 7.0}, "colour_CIELAB": {"L*": 73, "a*": -1, "b*": 1, "C*": 1}, "sunlight_absorbed_by_an_opaque_piece_percent": 57, "daylight_through_a_10_nm_film_percent": 26, "width_of_hyperbolic_range_eV": 0.0, "absorption_of_a_small_sphere_in_water_um2_per_um3": {"400 to 700 nm": 9.8, "700 to 1350 nm": 2.0}, "mean_interband_ε2_from_800_to_2500_nm": 4.7}, "structure": {"cell": {"a": 5.146, "b": 6.098, "c": 6.899, "alpha": 64.54, "beta": 88.78, "gamma": 86.93}, "sites": [["Ir", "1a", 0, 0, 0], ["Ir", "1a", 0.0046, 0.697, 0.6147], ["Te", "1a", 0.209, 0.3821, 0.9899], ["Te", "1a", 0.3125, 0.7039, 0.3072], ["Se", "1a", 0.1864, 0.0512, 0.6414], ["Se", "1a", 0.7151, 0.9758, 0.3075], ["Se", "1a", 0.7959, 0.6522, 0.9706], ["Se", "1a", 0.815, 0.3167, 0.6372]], "relaxed_in": "r²SCAN", "starting_structure": "a calculated one from the Alexandria database"}, "ground_state": {"method": "r²SCAN", "program": "dft", "energy_above_hull_meV_per_atom": 90, "magnetic_order": "none"}, "notes_on_the_results": {"notes": ["In this method it is a semimetal, whose few free carriers depend on how the Fermi level is smeared. Their plasma energy comes out about 0.4 eV (0.6 at 31° from c, 0.4 at 35° from a and 0.2 at 28° from b), which is too rough to count as a value, and the plasmon gets none either.", "Up to 8 eV, the mean ε₂ of the transitions between bands has a local peak of 16 at 2.4 eV. It first reaches 1 at 0.84 eV.", "At 633 nm, depending on the polarisation, the reflectance runs from 41 to 47%, a contrast of 6 points.", "The absorption of a small sphere of it in water has no strong, clear peak between 0.5 and 5 eV, but rises to 61 μm² per μm³ by 5 eV. The sphere's plasmon needs ε₁ near −3.5 and a small ε₂.", "From 3.79 eV to 6.02 eV, ε₁ is negative for one polarisation and positive for another, and that is the widest of several such stretches. But to count as hyperbolic it has to be larger in size than ε₂ in both, and no such range is 0.05 eV wide. Within that stretch it comes nearest at 4.96 eV, where ε is −2.7 + 7.8i at 12° from b and 2.7 + 7.8i at 15° from a.", "The remaining notes are on the crystal's structure and ground state.", "The ground state's bands, in r²SCAN, touch or overlap only slightly, and that functional can close a real gap."]}, "run_times": {"this_property": ["r²SCAN single point with independent-particle optics (8 atoms, 350 k-points, 130 bands, k·p interpolation between the k-points): 78 s on 16 vCPUs (AMD EPYC)."]}}